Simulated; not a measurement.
{"formula": "Ag2CoSn3Se8", "space_group": "R-3m", "property": "orbital make-up of the electronic states", "method": {"name": "r²SCAN, with Löwdin's projections of the states", "program": "our DFT code", "known_error": "In our tests on 61 crystals, our DFT code and VASP agreed within 0.05 eV on a centre and 1 point on a share nine times in ten, but another choice of orbitals often changes a share by 10 to 60% of itself, and typically moves a centre by 0.1 eV, or by 0.3 for an early metal's d and 0.7 for a metal's p."}, "notes": ["Our DFT code projects the states on free atoms' orbitals, made orthogonal by Löwdin's method, and our own script averages over energy, so counts and shares are approximate.", "A shell's centre is the mean energy of the middle 80% of its filled states, over all its element's atoms, and its marks are the means around their 10% and 90% points. Its count includes its share of the bonds, so a formally empty shell has one too.", "Energies are from the Fermi level, and states are counted down to −12 eV, or −17 for Sn 5s, Sn 5p and Se 4p. A shell may have gaps between its marks, so its centre is a mean and needn't be a level. Weight in a distant band can pull a mark far out, and the centre too.", "Densities of states are of both spins, and are converged to about 5%, except beside narrow peaks and in dips. Those at the Fermi level are averaged over about 0.1 eV, so beside a steep edge they take in its tail.", "The rest of the states lies in shells that aren't named, such as most elements' outer s, or in no orbital, as between the atoms. Most metals' empty p shells aren't projected on, so their neighbours' counts and shares take in part of that weight.", "These states are calculated without spin–orbit coupling, which would split Se 4p and Sn 5p.", "The remaining notes are on the crystal's structure and ground state.", "Without a U, r²SCAN can turn an insulating sulfide or selenide with moments into a metal, as r²SCAN did GaV₄S₈ in our tests, though most such metals had no gap in HSE06 either.", "r²SCAN can give a metal moments that are too large, or that the real one lacks, and can choose the wrong order."], "structure": {"cell": {"a": 7.914, "c": 18.895}, "sites": [["Ag", "6c", 0, 0, 0.3912], ["Co", "3a", 0, 0, 0], ["Sn", "9d", 0.5, 0, 0.5], ["Se", "6c", 0, 0, 0.2483], ["Se", "18h", 0.1468, 0.8532, 0.0796]], "relaxed_in": "r²SCAN", "starting_structure": "a calculated one, made by putting other elements into a structure from the Materials Project or the Crystallography Open Database and relaxing it with the learned potential PET-OMat"}, "values": {"filled_shells": {"Ag 4d": {"electrons_per_atom": 9.8, "centre_eV": -4.01, "lower_mark_eV": -5.0, "upper_mark_eV": -2.2}, "Co 3d": {"electrons_per_atom": 7.7, "centre_eV": -1.81, "lower_mark_eV": -3.8, "upper_mark_eV": -0.8}, "Sn 5s": {"electrons_per_atom": 1.3, "centre_eV": -8.14, "lower_mark_eV": -13.5, "upper_mark_eV": -4.5}, "Sn 5p": {"electrons_per_atom": 2.0, "centre_eV": null, "lower_mark_eV": null, "upper_mark_eV": -2.3}, "Se 4p": {"electrons_per_atom": 4.5, "centre_eV": -3.29, "lower_mark_eV": -6.2, "upper_mark_eV": -1.1}}, "states_at_the_fermi_level_per_eV_per_atom": 0.2, "mean_states_per_eV_per_atom_in_ranges_from_the_fermi_level": {"−1.5 to 0 eV": 0.52, "−0.3 to 0 eV": 0.12, "0 to 0.3 eV": 0.25, "0 to 1.5 eV": 0.35}, "shares_at_the_fermi_level_percent": {"Se 4p": 56, "Co 3d": 30, "Sn 5s": 4, "Ag 4d": 3, "Sn 5p": 2, "the rest": 6}, "states_at_the_fermi_level_per_eV_per_atom_of_its_element": {"Ag 4d": 0.036, "Co 3d": 0.85, "Sn 5s": 0.039, "Sn 5p": 0.017, "Se 4p": 0.2}}, "ground_state": {"method": "r²SCAN", "program": "our DFT code", "energy_above_hull_meV_per_atom": 4, "magnetic_order": "ferromagnetic"}, "notes_on_the_results": {"notes": ["Part of Sn 5p lies far down, among the s bands, which pull its lower mark down to −13.8 eV, and can pull its centre too, which comes out at −5.93 eV, so neither is given as a value.", "Within 1.5 eV of the Fermi level the density of states, per eV and atom and averaged over about 0.1 eV, is highest (1.23) at −0.90 eV. Within 1.5 eV of the Fermi level it is lowest (0.089) at −0.35 eV."]}, "run_times": {"this_property": ["Our DFT code, r²SCAN single point with density of states (14 atoms, 6×6×6 k-mesh, 10×10×10 k-mesh for the density of states, spin-polarised): 3.8 min on 16 vCPUs (Intel Xeon)."]}}